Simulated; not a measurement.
{"material": "bilayer Mg₂Al₂Se₅", "family": "van der Waals bilayers", "design": {"layer": "Mg2Al2Se5"}, "joint": "bilayer Mg₂Al₂Se₅", "method": "Two layers in vacuum, at 0 K, with their atoms and lattice relaxed in r²SCAN+rVV10 (PAW, 500 eV, and 700 eV for the lattice). They are also pressed up to 1.2 Å closer and relaxed again, and the lower minimum is kept. Stiffnesses are those between the layers' centres of mass, with each plane of atoms free to move as a whole, and that for shear is the mean of two directions. The parted layers keep the joint's lattice. Where a crystal has two unlike gaps that alternate, only one is calculated. Band gaps are found on a k-mesh, where any spin–orbit shift is r²SCAN's, and any shift to HSE06 is interpolated from a mesh that may be coarser. Energies and forces have no spin–orbit coupling or dipole correction. No other stacking, magnetic order or charge-density wave is sought.", "check_against_measurements": {"summary": "Against the shear modes of few-layer graphene, hBN and 18 stacks of chalcogenides, measured by Raman scattering or pump and probe, the mean shear stiffness was 38% off in a change between two of them, and it met the check's bar only without Bi₂Te₃ (Zhao et al., 2014), which had been set aside beforehand. It was too low in every case, and by 26 to 62% in the tellurides, among them MnBi₂Te₄ (Bartram et al., 2022), the only magnet or ternary, and one crystal's softer direction was threefold off (Froehlicher et al., 2017). Against breathing modes the normal stiffness was too low in 17 of 20 crystals, and most of its error is from Bi₂Te₃ and MnBi₂Te₄, whose measurements others contradict. The gap was 0.15 Å wider on average than 26 bulk crystals' (Crystallography Open Database), or 0.08 Å without the four whose outermost atoms are pnictogens. The work of separation missed its bar, and at 0.19 J/m² off in a change did no better than predicting none.", "properties": {"shear stiffness": {"bar": "met", "least_change_taken_as_resolved": "40%"}, "normal stiffness": {"bar": "missed, with an error in a change of 76% on all 20 crystals, against a bar of 28%, and 104% for predicting no change", "least_change_taken_as_resolved": "80%"}, "gap between the layers": {"bar": "missed, with an error in a change of 0.33 Å, against a bar of 0.15, and 0.64 for predicting no change", "least_change_taken_as_resolved": "0.35 Å"}}, "failed": {"work of separation": "an error in a change of 0.19 J/m², against a bar of 0.10 and 0.19 for predicting no change"}}, "start": "The layers began as they lie in a library's structure of the crystal, which a learned potential had relaxed. Their gap began at 3.76 Å. Once relaxed, they were pressed 1.2 Å closer and relaxed again, which led to the same energy, within 0.002 J/m².", "spins": "The calculation has no spin polarisation.", "k_mesh": [16, 16], "values": {"normal_stiffness_GPa_per_nm": 36.8, "breathing_mode_per_cm": 17.9, "breathing_mode_share_of_rigid_motion": 0.99, "shear_stiffness_GPa_per_nm": 9.6, "shear_modes_per_cm": [9.1, 9.1], "gap_between_outermost_nuclei_angstrom": 3.353, "nearest_atoms": "Se–Se", "nearest_distance_angstrom": 4.03, "work_of_separation_J_per_m2": 0.24, "rigid_pull_angstrom_and_J_per_m2": [[-0.358, 0.0406], [-0.178, 0.0083], [0.002, 0.0], [0.182, 0.006], [0.362, 0.02], [0.542, 0.0378], [0.722, 0.0568], [0.902, 0.0753], [1.082, 0.0926]], "one_layer_as_it_lies_in_the_joint": {"method": "HSE06 plus r²SCAN's spin–orbit shift", "band_gap_eV": 2.17}, "bilayer": {"method": "HSE06 plus r²SCAN's spin–orbit shift", "band_gap_eV": 2.1}}, "structure_before_relaxing": {"lattice_angstrom": [[3.929, 0.0, 0.0], [-1.9645, 3.4026, 0.0], [0.0, 0.0, 45.36]], "symbols": ["Mg", "Se", "Se", "Mg", "Al", "Se", "Se", "Al", "Se", "Mg", "Se", "Se", "Mg", "Al", "Se", "Se", "Al", "Se"], "positions_angstrom": [[0.0, 2.268, 16.017], [1.964, 1.134, 17.428], [0.0, 0.0, 14.429], [1.964, 1.134, 12.841], [1.964, 1.134, 19.736], [0.0, 2.268, 11.43], [0.0, 2.268, 20.798], [0.0, 2.268, 9.122], [1.964, 1.134, 8.061], [0.0, 2.268, 32.519], [1.964, 1.134, 33.93], [0.0, 0.0, 30.931], [1.964, 1.134, 29.343], [1.964, 1.134, 36.238], [0.0, 2.268, 27.932], [0.0, 2.268, 37.299], [0.0, 2.268, 25.624], [1.964, 1.134, 24.562]], "layer": [0, 0, 0, 0, 0, 0, 0, 0, 0, 1, 1, 1, 1, 1, 1, 1, 1, 1]}, "structure": {"lattice_angstrom": [[3.8707, 0.0, 0.0], [-1.9353, 3.3521, 0.0], [0.0, 0.0, 43.2]], "symbols": ["Mg", "Se", "Se", "Mg", "Al", "Se", "Se", "Al", "Se", "Mg", "Se", "Se", "Mg", "Al", "Se", "Se", "Al", "Se"], "positions_angstrom": [[0.0, 2.235, 15.164], [1.935, 1.117, 16.583], [0.0, 0.0, 13.576], [1.935, 1.117, 11.988], [1.935, 1.117, 18.869], [0.0, 2.235, 10.568], [0.0, 2.235, 19.923], [0.0, 2.235, 8.283], [1.935, 1.117, 7.226], [0.0, 2.235, 31.21], [1.935, 1.117, 32.63], [0.0, 0.0, 29.622], [1.935, 1.117, 28.034], [1.935, 1.117, 34.915], [0.0, 2.235, 26.615], [0.0, 2.235, 35.972], [0.0, 2.235, 24.329], [1.935, 1.117, 23.275]], "layer": [0, 0, 0, 0, 0, 0, 0, 0, 0, 1, 1, 1, 1, 1, 1, 1, 1, 1]}, "run_times": ["r²SCAN+rVV10 relaxation of the lattice in the DFT code, 2 runs (18 atoms): 166 to 272 s each on 16 vCPUs (AMD EPYC, Intel Xeon).", "r²SCAN+rVV10 relaxation, 3 runs (9 to 18 atoms): 15 to 24 s each on 16 vCPUs (AMD EPYC, Intel Xeon).", "r²SCAN+rVV10 single points, 13 runs (18 atoms): 56 to 739 s each on 16 vCPUs (AMD EPYC, Intel Xeon).", "r²SCAN+rVV10 band edges, 4 runs (9 to 18 atoms): 4 to 12 s each on 16 vCPUs (AMD EPYC).", "r²SCAN spin–orbit band edges (9 atoms): 47 s on 16 vCPUs (AMD EPYC).", "HSE06 band edges, 2 runs (9 to 18 atoms): 34 to 83 s each on 16 vCPUs (AMD EPYC, Intel Xeon).", "r²SCAN spin–orbit band edges (18 atoms): 43 s on 60 vCPUs (AMD EPYC)."]}